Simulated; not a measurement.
{"formula": "Ge", "space_group": "Fd-3m", "property": "point defect", "of": {"defect": "interstitial Mg"}, "method": {"name": "DD-RSH-CAM supercell at one k-point, with the atoms relaxed from where r²SCAN left them after a search in PBEsol, and corrected for its size, with r²SCAN's changes of energy in a larger supercell of 128 atoms", "program": "VASP 6.6.1, with our DFT code for the band gap and the permittivities, our DFT code for the step to the valence-band top, and pydefect 0.10.1 for the correction", "known_error": "This sort of defect wasn't checked systematically, but donors' levels deeper than 0.1 eV were 0.4 eV from measured ones on average, and anion vacancies' 0.2 eV; those tests had no larger supercell and no relaxation in the hybrid. This method failed a later check on impurities in Ge, which was that check's only host with a gap under 1 eV. It missed 3 of 7 measured levels, and we allowed at most a fifth. With each missed one put at a band edge, it was off by 30% of the gap on average, and a guess of mid-gap by 38%. That leaves out 23 more, which it hadn't settled or hadn't been run for. Any check of this hybrid's levels against measurement, here or in the notes, used r²SCAN's step from the supercell's highest filled level to the valence-band top. None was repeated with the hybrid's own step, which is used here. That step is calculated in our DFT code, and is taken to be the same in VASP."}, "notes": ["Only its likeliest places were calculated, so a lower one may have been missed. Only the nearest neighbours are listed, so longer bonds may be left out."], "caution": "Some of these results are doubtful; see the notes after them.", "values": {"host_band_gap_eV": 0.69, "stable_charges": [2, 1, 0], "further_charges_may_be_stable": true, "transition_levels": [{"charges": "+2/+1", "above_valence_band_eV": null, "below_conduction_band_eV": null}, {"charges": "+1/0", "above_valence_band_eV": null, "below_conduction_band_eV": null}]}, "structure": {"origin_choice": 2, "cell": {"a": 5.673}, "sites": [["Ge", "8a", 0.125, 0.125, 0.125]], "relaxed_in": "r²SCAN", "starting_structure": "a measured one from the Crystallography Open Database"}, "ground_state": {"method": "r²SCAN", "program": "our DFT code", "energy_above_hull_meV_per_atom": 0, "magnetic_order": "none"}, "notes_on_the_results": {"notes": ["Charges from +2 to 0 were calculated, in a supercell of 54 atoms whose images lie 12.0 Å apart. There, at one mean-value k-point, away from Γ, VASP relaxed five defect structures with PBEsol, and then, with r²SCAN, the best at each charge that the defect held. A relaxation stops, often at its first step in the second functional, once it is predicted to gain under 4 meV more in the first or 8 meV in the second, and that gain is counted. One that runs out of steps may have up to 50 meV left. The size correction (after Kumagai and Oba) uses a static permittivity of 17.5. Across a direct gap of only 0.37 eV that permittivity may be too large, and so the correction too small.", "VASP then relaxed the perfect cell and two of the defect's structures in DD-RSH-CAM, on the same lattice. The perfect cell's atoms hardly moved. The valence-band top is the perfect cell's highest level, moved by DD-RSH-CAM's own step from its k-point to the true top, and the gap of 0.7 eV is DD-RSH-CAM's by our DFT code. The step from the perfect cell's highest filled level to the valence-band top is 0.26 eV, by two DD-RSH-CAM runs in our DFT code on r²SCAN's structures: the perfect supercell at its one k-point, and the crystal's own cell on a k-mesh. Having only one k-point shifts that level, usually downwards through the exact exchange, and counting the step from it cancels that error. DD-RSH-CAM's share of exact exchange falls from 100% at short range to 6% at long range, which is the inverse of the crystal's electronic permittivity, and is half way between at 0.4 Å.", "A carrier is widely spread in the hybrid. In so small a cell its exchange with itself and the size correction then make its level too deep, so that isn't settled.", "With r²SCAN, VASP also relaxed the states that are stable or nearly so in a larger supercell, of 128 atoms whose images lie 16.0 Å apart, and corrected them likewise. That changed their energies by −0.02 eV at +2. DD-RSH-CAM wasn't run in that cell, and its energies at those charges are given the same changes.", "As the Fermi level rises through the gap, the defect's charge goes from +2 to +1, then 0. (+2/+1) isn't settled, and came out 0.61 eV above the valence-band top and 0.08 eV below the conduction-band bottom. (+1/0) isn't settled: at a charge of 0, a further electron may well be held like the one before it, but this method can't show by how much. It isn't known whether the defect can turn negative.", "Counting from the valence-band top, the study from r²SCAN's energies, in HSE06's gap of 0.8 eV, has (+2/+1) shallow, under 0.01 eV from the conduction-band bottom by a hydrogen-like model; (+1/0) shallow, under 0.01 eV from the conduction-band bottom by a hydrogen-like model.", "At a charge of +2, it has 10 Ge at 2.57 to 2.91 Å. At a charge of +1, with one unpaired electron and 59% of the atoms' spin on four Ge and one Mg, it has 10 Ge at 2.60 to 2.89 Å.", "The defect's own relaxation in DD-RSH-CAM gained 0.00 eV at +2 and 0.01 eV at +1. At a charge of +1 a carrier has a wide orbital, which in so small a cell gains up to 0.10 eV too much by exchange with itself, so it may be bound that much less.", "The functionals r²SCAN, HSE06 and DD-RSH-CAM agree that this defect can turn positive (a donor level), and that it is stable at a charge of +2, +1 and 0. A level counts here however deep it is, and needn't dope the crystal. Further charges may be stable in each. Of the levels that can be compared, (+2/+1) differs most: r²SCAN and HSE06 make it shallow by the same hydrogen-like model, and differ by 1% of the gap. Levels that aren't settled in DD-RSH-CAM are left out of this comparison, and the functionals may differ more on those. These results aren't independent: each hybrid starts from r²SCAN's structures and spins and tries no other charge, and r²SCAN takes HSE06's band edges. In this comparison DD-RSH-CAM's valence-band top rests on its own step from the supercell's k-point, and HSE06's on r²SCAN's, which can by itself part their levels.", "The remaining notes are on the crystal's structure and ground state.", "In r²SCAN, a gap as narrow as this crystal's is often half the real one, or less."]}, "run_times": {"this_property": ["Our DFT code, r²SCAN DFPT permittivity and Born charges with their ground state (2 atoms, 9×9×9 k-mesh, further k-points of its own for the field's response): 17 s on 4 vCPUs (Intel Xeon).", "Our DFT code, RPA@r²SCAN dielectric matrix at one q-point with its ground state (2 atoms, 2×2×2 k-mesh, 410 empty bands, 150 eV screening cutoff): 4 s on 4 vCPUs (Intel Xeon).", "Our DFT code, DD-RSH-CAM single point (2 atoms, 7×7×7 k-mesh): 5 s on 16 vCPUs (AMD EPYC).", "Our DFT code, DD-RSH-CAM's screened stand-in single point with band energies (2 atoms, 7×7×7 k-mesh, bands at 3 k-points): 13 s on 16 vCPUs (AMD EPYC).", "Our DFT code, r²SCAN single point (2 atoms, 6×6×6 k-mesh): 4 s on 4 vCPUs (Intel Xeon).", "Our DFT code, HSE06 single point with band energies (2 atoms, 7×7×7 k-mesh, bands at 3 k-points): 10 s on 16 vCPUs (AMD EPYC).", "Our DFT code, r²SCAN single point with band energies (2 atoms, 7×7×7 k-mesh, bands at 4 k-points): 5 s on 4 vCPUs (Intel Xeon).", "Our DFT code, r²SCAN DFPT Γ-point phonons, permittivity and Born charges with their ground state (2 atoms, 9×9×9 k-mesh, further k-points of its own for the field's response): 20 s on 4 vCPUs (Intel Xeon).", "pydefect, finite-size charge corrections, 7 runs: 2 to 3 s each on 4 vCPUs, summing to 15 s.", "Our DFT code, DD-RSH-CAM single point of the perfect supercell for the step to the valence-band top (54 atoms, 1 k-point): 27 s on 16 vCPUs (Intel Xeon).", "Our DFT code, DD-RSH-CAM single point with band edges for the step to the valence-band top (2 atoms, 576 k-points): 32 s on 16 vCPUs (Intel Xeon).", "Its runs, timed or not, include those on the perfect crystal, and the semilocal search for the defect's structures."]}}